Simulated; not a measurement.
{"formula": "BaMnSnS4", "space_group": "Fdd2", "property": "band gap and magnetic moments under pressure", "method": {"name": "r²SCAN+rVV10, from cells of slightly less and more volume with the shape and atoms relaxed, at 0 K", "program": "dft", "known_error": "In our tests of r²SCAN on nine mostly stiff crystals without moments, the gap's dE/d ln V was on average 1.0 eV from the measured one and its dE/dP 7 meV per GPa, though a soft crystal's error per GPa can be many times that, and those tests say nothing of a magnet's slopes."}, "notes": ["The slopes leave out spin–orbit coupling, which can change them.", "The remaining notes are on the crystal's structure and ground state.", "Without a U, the gap in r²SCAN+rVV10 of a compound with moments on an open d shell can be several times too narrow.", "r²SCAN+rVV10 can choose the wrong magnetic order, or give one to a crystal that really has none."], "caution": "Some of these results are doubtful; see the notes after them.", "structure": {"cell": {"a": 21.501, "b": 21.819, "c": 12.91}, "sites": [["Ba", "8a", 0, 0, 0], ["Ba", "8a", 0, 0, 0.4995], ["Ba", "16b", 0.0005, 0.2479, 0.9996], ["Mn", "16b", 0.0735, 0.3745, 0.2865], ["Mn", "16b", 0.1118, 0.376, 0.7525], ["Sn", "16b", 0.0696, 0.1251, 0.2103], ["Sn", "16b", 0.1132, 0.1245, 0.7498], ["S", "16b", 0.0286, 0.1238, 0.8687], ["S", "16b", 0.0312, 0.3757, 0.6272], ["S", "16b", 0.0452, 0.3743, 0.1086], ["S", "16b", 0.0466, 0.1262, 0.3905], ["S", "16b", 0.1237, 0.041, 0.1298], ["S", "16b", 0.1239, 0.042, 0.6268], ["S", "16b", 0.1229, 0.2086, 0.6296], ["S", "16b", 0.1241, 0.2085, 0.1277]], "relaxed_in": "r²SCAN+rVV10", "starting_structure": "a measured one from the Crystallography Open Database"}, "values": {"gap_slope_with_pressure_meV_per_GPa": -19.6, "gap_slope_with_log_volume_eV": 0.72, "least_direct_gap_slope_with_log_volume_eV": 0.55, "log_moment_slope_with_log_volume": 0.04, "hydrostatic_bulk_modulus_GPa": 36.5}, "ground_state": {"method": "r²SCAN+rVV10", "program": "dft", "energy_above_hull_meV_per_atom": 7, "band_gap_eV": 2.2, "band_gap_with_spin_orbit_eV": 2.21, "magnetic_order": "antiferromagnetic"}, "notes_on_the_results": {"notes": ["With 2% less and more volume (steps of 0.02 in ln V), and the shape and atoms relaxed, in the same magnetic order, the pressure changes by +0.76 and −0.69 GPa, which is a bulk modulus of 36.5 GPa. Each 1% of volume changes a by 0.30%, b by 0.48% and c by 0.22%.", "The r²SCAN+rVV10 gap changes by −15 meV when squeezed and by +14 meV when stretched, so dE/d ln V is 0.72 eV and dE/dP is −19.6 meV per GPa.", "The least direct gap changes by −12 meV when squeezed and by +10 meV when stretched, so its dE/d ln V is 0.55 eV and its dE/dP is −15.0 meV per GPa.", "The integral of the spin density's size, which is 0.71 μB per atom, changes by −0.08% when squeezed and by +0.08% when stretched, so d ln m/d ln V is 0.04.", "A slope of under 1 eV in the volume is within the method's error, so even its sign is unsure."]}, "run_times": {"this_property": ["r²SCAN+rVV10 relaxation in a fixed cell, 6 runs (56 atoms, 3×3×3 k-mesh, spin-polarised): from 4.7 min (4 steps) to 7.7 min (5 steps) on 16 vCPUs (Intel Xeon), summing to 35 min.", "r²SCAN+rVV10 single point with band energies, 3 runs (56 atoms, 3×3×3 k-mesh, bands at 17 k-points, spin-polarised): 2.6 to 4.8 min each on 16 vCPUs (Intel Xeon), summing to 11 min.", "Together these used 12 vCPU-hours."]}}